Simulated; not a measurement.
{"material": "GaN with Mg on 12.5% of the cation sites and Mo on 4.17% of the cation sites, stress-free", "series": ["GaN with 3n Mg on cation sites and n Mo on cation sites, in a cell of 48 formula units, stress-free: the number n changes"], "method": "Plane-wave PAW DFT in our DFT code, with static nuclei, in a neutral periodic cell of 48 formula units, Ga40Mg6Mo2N48. Structures were searched with the learned potential PET-MAD, which also proposed the steps, and relaxed on r²SCAN+rVV10's forces at the k-point (¼, ¼, ¼). Values in r²SCAN, PBEsol and LDA are each relaxed again in that functional, on its own lattice, and HSE06's are single points on the r²SCAN+rVV10 structures. Energies, gaps and charges are taken on four k-points that include Γ, after a search for lower electronic states, which also tries spin in the main method, and in the others if the gap is narrow. A gap is between the last filled and the first empty level there, a defect's included. The smooth cutoff is centred at 570 eV, or 510 eV in HSE06. The cell's size and c/a are free, and it keeps its hexagonal or cubic shape. The cations are in one fixed quasi-random arrangement. Coordinations are Hoppe's effective ones, with their weighted bond lengths. The layered structure is the wurtzite's own cell, relaxed with each column's mean buckling held at zero, so it needn't be a minimum. Rock salt and zinc blende have a quasi-random arrangement of their own. Two cells' levels are lined up by the mean electrostatic potential at their N atoms. There is no vibrational, surface or interface energy.", "known_errors": ["The checks against measurements give mean differences, for r²SCAN+rVV10 unless another method is named. Our marks were set beforehand. A value's is in brackets, and changes between compositions or stresses have to be within 50% of their size, with 80% going the right way.", "The lattice constant a, against AlScN and GaScN films: 0.8% off on 13 values (mark 1%); the changes are 31% off; 9 of 9 go the right way. This met our marks.", "The ratio c/a, against AlScN, AlBN, GaScN and ZnMgO films: 0.9% off on 20 values (mark 1.5%); the changes are 33% off; 12 of 12 go the right way. This met our marks.", "The HSE06 gap, against AlScN, AlBN, AlYN and ZnMgO films: 12% off on 13 values (mark 10%); the changes are 39% off; 7 of 8 go the right way. This missed our marks.", "The dopant's share past which rock salt is lower than wurtzite, against where it first appears in films: 33% off on 4 values (mark 25%). This missed our marks. It's 49% against 35 to 40% in AlScN, 37% against 58% in ZnMgO, and 19% against 30% in AlCrN.", "Other dopants weren't checked, nor the effects of vacancies or strain.", "VASP's r²SCAN+rVV10 differs by 1% on 7 energies (of 339 meV per formula unit on average).", "In undoped crystals, on 33 energies (of 350 meV per formula unit on average), the differences from the RPA are 3% for r²SCAN+rVV10, 5% for r²SCAN, 9% for PBEsol, 6% for LDA and 4% for HSE06.", "A doped cell's stress-free phases are searched twice, the second time harder. So a lower form may remain.", "Another quasi-random arrangement of the dopants changed 36 energies between phases by 5% on average, and 27 meV per formula unit at most."], "energy_over_the_wurtzite_phase_meV_per_formula_unit": {"layered hexagonal (held flat)": {"r²SCAN+rVV10": 331.5, "r²SCAN": 339.9, "PBEsol": 312.7, "LDA": 322.0, "HSE06": 336.6, "methods_agree_on_the_sign": "yes"}, "rock salt": {"r²SCAN+rVV10": 625.8, "r²SCAN": 679.5, "PBEsol": 594.7, "LDA": 601.3, "HSE06": 688.8, "methods_agree_on_the_sign": "yes"}, "zinc blende": {"r²SCAN+rVV10": 18.2, "r²SCAN": 18.5, "PBEsol": 15.2, "LDA": 14.6, "HSE06": 22.6, "methods_agree_on_the_sign": "yes"}}, "lowest_of_these": {"r²SCAN+rVV10": "wurtzite", "r²SCAN": "wurtzite", "PBEsol": "wurtzite", "LDA": "wurtzite", "HSE06": "wurtzite"}, "changes": {"from": "GaN, stress-free", "the layered hexagonal (held flat) phase's energy over the wurtzite phase's, in meV per formula unit": {"r²SCAN+rVV10": -158.7, "r²SCAN": -155.5, "PBEsol": -155.4, "LDA": -165.0, "HSE06": -153.1, "methods_agree_on_the_sign": "yes"}, "the rock salt phase's energy over the wurtzite phase's, in meV per formula unit": {"r²SCAN+rVV10": -265.5, "r²SCAN": -267.6, "PBEsol": -265.8, "LDA": -279.3, "HSE06": -266.3, "methods_agree_on_the_sign": "yes"}, "the zinc blende phase's energy over the wurtzite phase's, in meV per formula unit": {"r²SCAN+rVV10": 4.5, "r²SCAN": 4.5, "PBEsol": 3.6, "LDA": 3.8, "HSE06": 3.7, "methods_agree_on_the_sign": "yes"}, "the wurtzite phase's gap, in eV": {"r²SCAN+rVV10": -1.23, "r²SCAN": -1.19, "PBEsol": -0.96, "LDA": -1.25, "HSE06": -1.37, "methods_agree_on_the_sign": "yes"}, "the wurtzite phase's last filled and first empty levels, in eV": {"HSE06": [0.28, -1.09]}}, "phases": {"wurtzite": {"search": "PET-MAD relaxed 51 starts, of which 51 kept this phase, and r²SCAN+rVV10 refined 2.", "r²SCAN+rVV10": {"a_A": 3.214, "c_A": 5.189, "c_over_a": 1.615, "mean_u": 0.379, "least_and_most_buckling_of_a_column_A": [0.53, 0.69], "volume_per_cation_site_A3": 23.21, "by_element": {"Ga": {"coordination": 3.9, "bond_A": 1.943, "bader_charge_e": 1.66}, "Mg": {"coordination": 3.9, "bond_A": 2.047, "bader_charge_e": 1.7}, "Mo": {"coordination": 3.9, "bond_A": 1.87, "bader_charge_e": 2.26}, "N": {"coordination": 3.9, "bond_A": 1.951, "bader_charge_e": -1.69}}}, "r²SCAN": {"a_A": 3.221, "c_A": 5.201}, "PBEsol": {"a_A": 3.22, "c_A": 5.2}, "LDA": {"a_A": 3.189, "c_A": 5.153}, "gap_eV": {"r²SCAN+rVV10": 1.14, "r²SCAN": 1.17, "PBEsol": 0.93, "LDA": 0.88, "HSE06": 1.89}}, "layered hexagonal (held flat)": {"r²SCAN+rVV10": {"a_A": 3.341, "c_A": 4.645, "c_over_a": 1.39, "mean_u": 0.5, "least_and_most_buckling_of_a_column_A": [0.0, 0.0], "volume_per_cation_site_A3": 22.45, "by_element": {"Ga": {"coordination": 3.7, "bond_A": 1.956, "bader_charge_e": 1.69}, "Mg": {"coordination": 4.1, "bond_A": 2.071, "bader_charge_e": 1.71}, "Mo": {"coordination": 3.8, "bond_A": 1.89, "bader_charge_e": 2.27}, "N": {"coordination": 3.7, "bond_A": 1.962, "bader_charge_e": -1.72}}}, "r²SCAN": {"a_A": 3.343, "c_A": 4.677}, "PBEsol": {"a_A": 3.347, "c_A": 4.66}, "LDA": {"a_A": 3.318, "c_A": 4.61}, "gap_eV": {"r²SCAN+rVV10": 1.05, "r²SCAN": 1.06, "PBEsol": 0.88, "LDA": 0.87, "HSE06": 1.76}, "last_filled_and_first_empty_levels'_shifts_from_the_wurtzite_phase_eV": {"HSE06": [0.31, 0.19]}}, "rock salt": {"search": "PET-MAD relaxed 51 starts, of which 51 kept this phase, and r²SCAN+rVV10 refined 4.", "r²SCAN+rVV10": {"a_A": 4.24, "volume_per_cation_site_A3": 19.05, "by_element": {"Ga": {"coordination": 5.8, "bond_A": 2.103, "bader_charge_e": 1.74}, "Mg": {"coordination": 5.9, "bond_A": 2.18, "bader_charge_e": 1.72}, "Mo": {"coordination": 4.7, "bond_A": 1.967, "bader_charge_e": 2.33}, "N": {"coordination": 5.7, "bond_A": 2.106, "bader_charge_e": -1.76}}}, "r²SCAN": {"a_A": 4.25}, "PBEsol": {"a_A": 4.25}, "LDA": {"a_A": 4.21}, "gap_eV": {"r²SCAN+rVV10": 1.32, "r²SCAN": 1.37, "PBEsol": 1.14, "LDA": 1.11, "HSE06": 1.97}, "last_filled_and_first_empty_levels'_shifts_from_the_wurtzite_phase_eV": {"HSE06": [-0.08, 0.0]}}, "zinc blende": {"search": "PET-MAD relaxed 51 starts, of which 51 kept this phase, and r²SCAN+rVV10 refined 2.", "r²SCAN+rVV10": {"a_A": 4.53, "volume_per_cation_site_A3": 23.23, "by_element": {"Ga": {"coordination": 3.9, "bond_A": 1.945, "bader_charge_e": 1.64}, "Mg": {"coordination": 3.9, "bond_A": 2.035, "bader_charge_e": 1.69}, "Mo": {"coordination": 4.0, "bond_A": 1.868, "bader_charge_e": 2.24}, "N": {"coordination": 3.9, "bond_A": 1.952, "bader_charge_e": -1.67}}}, "r²SCAN": {"a_A": 4.539}, "PBEsol": {"a_A": 4.538}, "LDA": {"a_A": 4.496}, "gap_eV": {"r²SCAN+rVV10": 0.81, "r²SCAN": 0.84, "PBEsol": 0.63, "LDA": 0.56, "HSE06": 1.55}, "last_filled_and_first_empty_levels'_shifts_from_the_wurtzite_phase_eV": {"HSE06": [0.18, -0.15]}}}, "r²SCAN+rVV10_structure_of_the_wurtzite_phase": {"cell_A": [[9.642, 0.0, 0.0], [0.0, 11.134, 0.0], [0.0, 0.0, 10.378]], "fractional_positions": {"Ga": "0.0068 0.0029 0.0043; 0.1650 0.2518 0.0038; 0.9992 0.1658 0.2528; 0.1638 0.4164 0.2520; 0.0010 0.9992 0.4985; 0.1652 0.2521 0.4973; 0.9999 0.1657 0.7498; 0.1597 0.4123 0.7526; 0.0021 0.5029 0.0032; 0.1673 0.7493 0.0041; 0.0041 0.6675 0.2496; 0.1644 0.9137 0.2526; 0.9995 0.5005 0.4978; 0.1664 0.7522 0.4996; 0.0022 0.6697 0.7497; 0.1659 0.9154 0.7490; 0.3256 0.0024 0.0048; 0.4932 0.2479 0.0064; 0.3294 0.1680 0.2535; 0.5010 0.4173 0.2495; 0.4993 0.2498 0.4879; 0.3254 0.1620 0.7515; 0.3244 0.5040 0.0083; 0.4970 0.7397 0.0067; 0.4891 0.9106 0.2539; 0.5010 0.7506 0.5000; 0.4990 0.9182 0.7410; 0.8412 0.2541 0.0057; 0.6694 0.1746 0.2521; 0.6673 0.9978 0.4950; 0.8352 0.2523 0.4989; 0.6735 0.1649 0.7442; 0.8401 0.4166 0.7505; 0.6726 0.5019 0.0060; 0.8360 0.7423 0.0057; 0.8448 0.9101 0.2528; 0.6688 0.5008 0.4895; 0.8335 0.7468 0.4981; 0.6670 0.6763 0.7507; 0.8359 0.9156 0.7404", "Mg": "0.3319 0.9993 0.4976; 0.3328 0.6673 0.2533; 0.3326 0.5003 0.4890; 0.3322 0.6721 0.7427; 0.8344 0.4188 0.2511; 0.6647 0.6672 0.2507", "Mo": "0.5016 0.4132 0.7487; 0.6679 0.9999 0.9972", "N": "0.9997 0.0018 0.1887; 0.1636 0.2481 0.1892; 0.9982 0.1655 0.4409; 0.1571 0.4135 0.4384; 0.9989 0.0019 0.6900; 0.1652 0.2490 0.6892; 0.0000 0.1666 0.9382; 0.1658 0.4158 0.9383; 0.0072 0.5043 0.1857; 0.1611 0.7550 0.1869; 0.9991 0.6658 0.4389; 0.1575 0.9157 0.4365; 0.0018 0.5018 0.6903; 0.1569 0.7557 0.6874; 0.0000 0.6676 0.9371; 0.1659 0.9172 0.9390; 0.3310 0.0030 0.1901; 0.5000 0.2456 0.1891; 0.3320 0.1743 0.4386; 0.5090 0.4126 0.4385; 0.3333 0.0004 0.6978; 0.5015 0.2496 0.6926; 0.3319 0.1677 0.9399; 0.4993 0.4126 0.9310; 0.3326 0.4886 0.1899; 0.5001 0.7588 0.1838; 0.3336 0.6748 0.4511; 0.5087 0.9163 0.4357; 0.3425 0.4838 0.6991; 0.5087 0.7571 0.6903; 0.3322 0.6646 0.9418; 0.5065 0.9234 0.9421; 0.6690 0.0016 0.1739; 0.8345 0.2426 0.1876; 0.6687 0.1650 0.4390; 0.8334 0.4165 0.4506; 0.6687 0.0021 0.6888; 0.8339 0.2510 0.6911; 0.6658 0.1638 0.9396; 0.8342 0.4162 0.9378; 0.6589 0.4951 0.1835; 0.8399 0.7528 0.1871; 0.6676 0.6656 0.4494; 0.8335 0.9163 0.4388; 0.6611 0.4986 0.6967; 0.8347 0.7504 0.6899; 0.6679 0.6664 0.9379; 0.8291 0.9195 0.9392"}}, "run_times": ["one phase's search with PET-MAD, and its r²SCAN+rVV10 relaxations in our DFT code, 6 runs (96 atoms): 144 to 431 s each on 4 vCPUs (AMD EPYC).", "one route's r²SCAN+rVV10 relaxations and elastic bands in our DFT code, with starts and steps from PET-MAD (96 atoms): 1,037 s on 4 vCPUs (AMD EPYC).", "r²SCAN+rVV10 single points in our DFT code, with a search for lower electronic states and Bader charges (96 atoms): 913 s on 8 vCPUs (AMD EPYC).", "the phases, bands and saddle relaxed again in r²SCAN, in our DFT code, with steps from PET-MAD (96 atoms): 681 s on 8 vCPUs (AMD EPYC 9755).", "r²SCAN single points in our DFT code, with a search for lower electronic states (96 atoms): 536 s on 8 vCPUs (AMD EPYC 9755).", "the phases, bands and saddle relaxed again in PBEsol, in our DFT code, with steps from PET-MAD (96 atoms): 496 s on 8 vCPUs (AMD EPYC 9755).", "PBEsol single points in our DFT code, with a search for lower electronic states (96 atoms): 192 s on 8 vCPUs (AMD EPYC 9755).", "the phases, bands and saddle relaxed again in LDA, in our DFT code, with steps from PET-MAD (96 atoms): 525 s on 8 vCPUs (AMD EPYC 9755).", "LDA single points in our DFT code, with a search for lower electronic states (96 atoms): 221 s on 8 vCPUs (AMD EPYC 9755).", "HSE06 single points in our DFT code, with a search for lower electronic states (96 atoms): 152 s on one H100."]}